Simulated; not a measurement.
{"material": "amorphous Si₇₆Ca₂₄ oxynitride with 52% N", "nominal_atomic_percent": {"Ca": 10.01, "N": 30.3, "O": 27.97, "Si": 31.71}, "how_its_cells_were_made": "The learned potential PET-MAD-S 1.6 cooled 6 melts of about 99 atoms (starting temperature 3800 to 4300 K) at 83 to 94 K/ps, with its pressure corrected to DFT's, to 45% of their starting temperature, and then to 300 K in a few ps. VASP, in r²SCAN+rVV10 without spin, then relaxed each glass's atoms and volume at 0 K. Springs kept the hot anions from pairing. So fast a quench leaves more disorder than a real glass has, and the composition may really crystallise or unmix.", "cell": "Number 4 of 6. One cell's values scatter about the glass's.", "atoms_in_the_cell": {"Ca": 10, "N": 30, "O": 27, "Si": 31}, "structure": {"method": "A learned potential's quench, last relaxed in r²SCAN+rVV10 by our DFT code.", "cubic_cell_side_angstrom": 10.7, "positions_angstrom": {"Ca": [[3.52, 10.48, 7.5], [6.83, 5.65, 1.4], [4.45, 7.49, 5.67], [9.58, 3.94, 10.18], [9.94, 0.71, 7.16], [3.88, 0.06, 1.29], [3.16, 4.87, 4.03], [10.28, 3.77, 4.29], [7.75, 9.27, 0.09], [4.73, 7.7, 9.31]], "N": [[6.14, 1.74, 2.11], [2.17, 0.16, 3.43], [3.84, 2.71, 1.15], [10.61, 1.69, 2.95], [8.99, 5.43, 8.46], [1.48, 3.94, 2.31], [2.35, 6.35, 5.78], [10.56, 5.99, 3.12], [3.76, 8.4, 3.32], [8.62, 4.04, 5.98], [5.99, 9.82, 2.23], [0.5, 8.02, 9.79], [3.74, 1.81, 6.34], [0.94, 2.0, 5.45], [2.08, 2.79, 10.19], [1.09, 8.28, 4.11], [8.09, 6.84, 6.12], [4.31, 1.11, 9.61], [10.24, 1.87, 9.47], [0.09, 8.27, 1.48], [6.15, 3.19, 5.19], [6.97, 3.71, 10.69], [7.91, 9.64, 6.04], [1.01, 10.69, 10.41], [2.86, 8.7, 0.65], [8.22, 0.28, 3.44], [5.82, 0.53, 4.86], [8.57, 6.89, 0.15], [8.99, 8.19, 3.82], [5.38, 4.47, 2.74]], "O": [[8.58, 2.36, 1.45], [6.35, 7.8, 4.09], [5.7, 9.56, 9.89], [0.3, 5.65, 0.46], [9.3, 0.06, 0.97], [7.5, 5.57, 3.78], [5.98, 0.24, 7.69], [2.04, 3.87, 7.01], [1.56, 6.05, 8.36], [7.86, 7.98, 8.54], [2.5, 6.27, 2.03], [4.56, 3.97, 9.45], [10.66, 5.45, 6.3], [9.15, 10.15, 9.13], [5.8, 8.24, 7.15], [5.05, 5.56, 5.1], [7.01, 1.04, 10.25], [6.64, 3.54, 7.9], [10.34, 10.46, 4.95], [7.81, 1.56, 6.56], [5.06, 7.31, 1.6], [1.72, 1.29, 7.93], [4.07, 2.41, 3.73], [2.86, 8.4, 8.37], [6.41, 5.9, 9.39], [2.74, 9.1, 5.67], [0.64, 8.17, 7.01]], "Si": [[10.26, 7.15, 0.24], [3.85, 2.63, 10.07], [0.8, 0.91, 4.14], [4.95, 2.91, 2.43], [3.37, 7.63, 1.8], [1.23, 9.04, 0.3], [7.32, 3.17, 6.43], [0.97, 5.5, 1.98], [6.09, 4.68, 4.27], [9.06, 5.43, 6.78], [7.83, 7.06, 4.44], [5.43, 8.42, 2.87], [6.53, 0.39, 3.21], [8.9, 9.79, 4.54], [9.97, 0.33, 10.17], [6.19, 4.22, 9.29], [1.19, 1.5, 9.5], [10.53, 7.68, 3.12], [2.44, 9.36, 4.0], [2.21, 3.08, 1.17], [8.05, 6.52, 9.26], [2.15, 2.29, 6.55], [5.78, 0.37, 9.35], [4.84, 2.0, 5.13], [1.5, 5.38, 6.87], [1.4, 7.68, 8.42], [7.11, 2.21, 0.73], [7.41, 8.18, 6.97], [9.27, 1.08, 2.29], [6.82, 0.27, 6.27], [1.54, 7.83, 5.68]]}}, "density": {"method": "The volume that VASP's r²SCAN+rVV10 gave after the learned potential's quench.", "known_error": "It was 4% from the measured density (root mean square) in 45 oxide glasses and dense films.", "g_per_cm3": 2.88}, "thermal_conductivity": {"method": "Calculated by the harmonic theory of Allen and Feldman, in r²SCAN+rVV10 without spin, by our plane-wave PAW DFT code. That relaxed the cell's atoms again at its volume, to 0.003 eV/Å, and found its force constants by perturbation theory, at 500 eV and Γ. They were interpolated to 4×4×4 wavevectors, with the long-ranged forces of the Born charges. A mode's diffusivity sums its couplings to the others by the heat flux, and we gave that sum's delta function a Gaussian's standard deviation of 1.6 meV, which is four spacings of the lower half of the modes. The modes have Bose–Einstein statistics, and the structure is frozen at every temperature. Anharmonicity, the long free paths of sound waves, any electrons' heat and a film's interfaces are left out.", "known_error": "It usually reads low, and it failed its check on films. For about 55 bulk oxide glasses at room temperature, it gave a median 0.8 of the measured value, and 0.65 to 1.1 for eight in ten. About a quarter of those were measured as diffusivities, which we multiplied by our own heat capacities. For 19 oxide and nitride films the median was 0.8 too, but that range was 0.5 to 1.6, and it predicted the changes between one laboratory's films no better than assuming none. In–Zn and In–Ga–Zn oxides read 0.45 to 0.75, and no oxide of Hf or Zr could be checked. Other temperatures are nearly unchecked, and the cold values can be much lower still, as Si₃N₄'s was at 100 K.", "at_300_k_w_per_m_k": 0.995, "along_x_y_and_z_at_300_k_w_per_m_k": [0.965, 1.01, 1.01], "by_temperature_w_per_m_k": {"100 K": 0.434, "150 K": 0.646, "200 K": 0.8, "250 K": 0.912, "300 K": 0.995, "400 K": 1.11, "500 K": 1.18, "600 K": 1.22}}, "dielectric_response": {"method": "Perturbation theory in r²SCAN+rVV10 by our DFT code, on a shifted 2×2×2 mesh, with the ions' part from the harmonic modes at Γ. One soft mode can dominate that part in a cell.", "known_error": "These weren't themselves checked against measurements. In 356 oxide cells both constants were a median 2% above those of a method in VASP, whose static constant erred by about 25% against measured oxides. That one was 1.6 to 1.8 times too high for five of nine films with much La or Zr, and only 0.4 to 0.6 of the four highest measured constants, those of Nb₂O₅, SrTa₂O₆, LaLuO₃ and a bismuth borate.", "electronic_dielectric_constant": 3.34, "static_dielectric_constant": 8.82, "mean_born_charges_e": {"Ca": 2.43, "N": -2.27, "O": -1.96, "Si": 3.12}}, "run_times": ["r²SCAN+rVV10 relaxation, perturbation theory with a field and Allen–Feldman sums in our DFT code (98 atoms): 336 s on 16 vCPUs (AMD EPYC)."]}